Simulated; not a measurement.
{"formula": "Mo2SbS2", "space_group": "P2_1/m", "property": "surface energy and work function", "of": {"face": "(1 0 -1)", "termination": "Sb, with S at 0.42 Å beneath it as cut"}, "method": {"name": "r²SCAN on a slab", "program": "dft", "known_error": "In our r²SCAN tests, work functions were 0.2 eV too low on average and up to 0.7 (37 faces of 16 crystals), and five elements' mean surface energies within 21% of measurement; compounds' are untested."}, "notes": ["The surface stress is rough: in our test on one face of a metal, it went from 0.8 to 1.9 N/m with the mesh and the thickness.", "The cut breaks 6.3 Mo–Sb (2.88 Å) bonds per nm², for the two new faces together.", "The slab is bare and stoichiometric. A learned potential (PET-OMat) chose its cut and starting positions, from which r²SCAN relaxed it. A reconstruction may have been missed, and no other thickness was tried.", "The values leave out spin–orbit coupling."], "structure": {"cell": {"a": 6.558, "b": 3.203, "c": 9.496, "beta": 105.7}, "sites": [["Mo", "2e", 0.1032, 0.25, 0.1128], ["Mo", "2e", 0.3397, 0.25, 0.5209], ["Sb", "2e", 0.0016, 0.25, 0.6611], ["S", "2e", 0.4723, 0.25, 0.3113], ["S", "2e", 0.7356, 0.25, 0.0056]], "relaxed_in": "r²SCAN", "starting_structure": "a measured one from the Crystallography Open Database", "slab": {"atoms": 30, "thickness_A": 18.0, "surface_cell": {"a": 3.2, "b": 9.97, "gamma": 90.0}}}, "values": {"surface_energy_J_per_m2": 0.42, "work_function_eV": 4.74, "tensile_surface_stress_averaged_over_directions_N_per_m": 1.4, "outer_atoms_move_out_from_slab_middle_A": {"Sb": 0.14}}, "ground_state": {"method": "r²SCAN", "program": "dft", "energy_above_hull_meV_per_atom": 0, "magnetic_order": "none"}, "run_times": {"this_property": ["The learned potential PET-OMat, first guess at the structure, which DFT may not use (10 atoms): 14 s on 4 vCPUs (Intel Xeon).", "The learned potential PET-OMat, screening and relaxations of candidate slabs, 3 runs (at most 112 atoms): from 45 s (1 face) to 4.3 min (13 faces) on 16 vCPUs, summing to 5.8 min.", "r²SCAN relaxation in a fixed cell, 3 runs (cell with vacuum, 6 steps): from 41 s (30 atoms, 48 k-points) to 56 s (20 atoms, 72 k-points) on 16 vCPUs (AMD EPYC), summing to 2.3 min.", "r²SCAN single point, 6 runs: from 15 s (10 atoms, 1,122 k-points) to 36 s (20 atoms, 153 k-points, cell with vacuum) on 16 vCPUs (AMD EPYC), summing to 2.7 min.", "Together these used 2.9 vCPU-hours.", "These runs were for 3 cuts of its faces together."]}}